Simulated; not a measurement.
{"formula": "Ag5Al2", "space_group": "C2/m", "property": "electric field gradients and quadrupole couplings", "method": {"name": "r²SCAN", "program": "dft", "known_error": "In our tests on 74 crystals, 83 quadrupole couplings of various elements lay typically 10% from the measured ones, and within 25% four times in five, though small ones can be far off."}, "notes": ["The gradients are for atoms at rest. Vzz is the tensor's principal value of largest size. A coupling is the size of eQVzz/h, for the isotope's tabulated quadrupole moment Q (Stone, IAEA, INDC(NDS)-0833, 2021). A site's number counts its element's sites in the structure's order."], "caution": "Some of these results are doubtful; see the notes after them.", "structure": {"cell": {"a": 8.767, "b": 4.143, "c": 6.509, "beta": 100.75}, "sites": [["Ag", "2a", 0, 0, 0], ["Ag", "4i", 0.145, 0, 0.4315], ["Ag", "4i", 0.4274, 0, 0.2705], ["Al", "4i", 0.2816, 0, 0.8485]], "relaxed_in": "r²SCAN", "starting_structure": "a calculated one from the Alexandria database"}, "values": {"sites": {"Ag1": {"Vzz_1e21_V_per_m2": 2.84, "asymmetry": 0.82}, "Ag2": {"Vzz_1e21_V_per_m2": 1.26, "asymmetry": 0.21}, "Ag3": {"Vzz_1e21_V_per_m2": 1.93, "asymmetry": 0.58}, "Al": {"Vzz_1e21_V_per_m2": 0.14, "asymmetry": 0.32, "Vzz_axis": "along b", "isotope": "27Al", "quadrupole_coupling_size_MHz": 0.504, "highest_NQR_line_MHz": 0.148}}}, "ground_state": {"method": "r²SCAN", "program": "dft", "energy_above_hull_meV_per_atom": 29, "magnetic_order": "none"}, "notes_on_the_results": {"notes": ["At Al, a coarser mesh of k-points changes the gradient by 16%.", "By Löwdin's projections, Al's p orbital along the axis of Vzz holds 0.86 electrons, and the two across it 0.92 each on average. These counts move charge from anions to cations, so they compare only between sites with like neighbours, and to about 0.03 electron. In our tests an imbalance of under 0.2 electron followed the gradient poorly.", "At Ag1, Ag2 and Ag3, a coarser mesh of k-points may change the gradient by up to a quarter, or by 0.04 × 10²¹ V/m² where it is small.", "Where the asymmetry is near 1, Vzz's sign and axis say little.", "The remaining notes are on the crystal's structure and ground state.", "Another structure of this formula, one from Alexandria in space group C2/c, lies 8 meV per atom below the crystal."]}, "run_times": {"this_property": ["r²SCAN single point with electric field gradients, 2 runs (7 atoms): 16 s (1,600 k-points) and 23 s (3,520 k-points) on 16 vCPUs (AMD EPYC).", "r²SCAN single point (7 atoms, 784 k-points): 10 s on 16 vCPUs (AMD EPYC).", "Together these used 13 vCPU-minutes."]}}